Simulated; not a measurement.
{"formula": "Cs3SnBr7", "space_group": "P4/mbm", "property": "Bader charges", "method": {"name": "r²SCAN+rVV10, with Bader's analysis of the density", "program": "our DFT code", "known_error": "In our tests on over 100 crystals, our DFT code's and VASP's mean charges of an element differed by 0.01 e in the median, and by about 0.3 e at most, in perchlorates, where our DFT code's match a calculation with all the electrons."}, "notes": ["Sites are numbered by element in the order of the structure's list, and are given only where an element's atoms differ by 0.05 e or more.", "A Bader charge is not an oxidation state: in a salt it's usually smaller, and in an alloy it also counts how the atoms share the space.", "Our own script averages the atoms' charges, and gives any maximum of the density on a bond between two like atoms of a non-metal or metalloid to those atoms.", "The values leave out spin–orbit coupling.", "The remaining notes are on the crystal's structure and ground state.", "The gap of a halide in r²SCAN+rVV10 is typically 25 to 35% too narrow, by our tests.", "With spin–orbit coupling a gap in r²SCAN+rVV10 is usually too narrow, so it needn't be nearer the real one than the gap without."], "values": {"mean_charges_e": {"Cs": 0.86, "Sn": 1.81, "Br": -0.63}, "charges_of_unlike_sites_e": {"Br1": -0.85, "Br2": -0.57, "Br3": -0.6}, "mean_basin_volumes_Å3": {"Cs": 40.6, "Sn": 14.3, "Br": 40.7}}, "structure": {"cell": {"a": 10.553, "c": 7.578}, "sites": [["Cs", "2a", 0, 0, 0], ["Cs", "4h", 0.1745, 0.6745, 0.5], ["Sn", "2d", 0, 0.5, 0], ["Br", "2b", 0, 0, 0.5], ["Br", "4g", 0.1734, 0.6734, 0], ["Br", "8k", 0.3773, 0.8773, 0.2479]], "relaxed_in": "r²SCAN+rVV10", "starting_structure": "a calculated one from the Alexandria database"}, "ground_state": {"method": "r²SCAN+rVV10", "program": "our DFT code", "energy_above_hull_meV_per_atom": 54, "magnetic_order": "none"}, "run_times": {"this_property": ["Our DFT code, r²SCAN+rVV10 single point with Bader charges (22 atoms, 54 k-points): 17 s on 16 vCPUs (Intel Xeon)."]}}